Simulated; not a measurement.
{"material": "amorphous As₃₈Se₆₂", "family": "selector and phase-change alloys", "design": {"base": "Se", "second": "As", "second_percent": 38, "third": null, "third_percent": 0, "fourth": null, "fourth_percent": 0}, "nominal_atomic_percent": {"As": 38.0, "Se": 62.0}, "method": "One cell of this glass, which learned potentials quenched from the melt and DFT then relaxed. One cell's values scatter about the glass's. The melts were cooled under a load, which was chosen to bring six trial glasses near their measured densities. So fast a quench leaves more disorder than a real glass has, and the composition may really crystallise or unmix. VASP then calculated the cells in r²SCAN+rVV10 at one k-point, without spin. A learned potential proposes how the ions follow a strain or a field, and directions in which it slides are pinned. That can leave one cell's modulus a fifth too high. The moduli are Voigt's averages, an upper bound. Neighbours are counted within 0.4 Å of the sum of their covalent radii but not across four-membered rings, and their means are over the atoms. The mean bond length averages each kind of bond's median. The formation energy is from the elements' crystals and molecules, with no correction. The electrons' responses are plain r²SCAN's. The spectrum is of independent electrons on a finer mesh, with the empty bands raised by HSE06's shift. Tauc's line is fitted where α is 100,000 to 400,000 per cm. The index is at 1550 nm, from that spectrum alone. The index leaves out the defects' absorption, below the Tauc gap or under 0.25 eV in r²SCAN. A nearly gapless cell's index can be a fifth from the others'.", "check_against_measurements": {"summary": "Against measurements on chalcogenide films and glasses, this method's mean error, and its root-mean-square error in a change, were: density 3% low and 4% (32 cases, and 1 with no value); Young's modulus 14% low and 20% (32 cases); index 7% high and 11% (18 cases); dielectric constant κ 4% high and 24% (8 cases, and 2 with no value); Tauc gap 22% low and 29% (27 cases). Over amorphous materials of all sorts, they were 1% high and 2% for 50 bond lengths, and 1% high and 13% for 53 coordination numbers. Between like materials the Tauc gap did no better than predicting no change. There were too few cases to judge dielectric constant κ. No formation energy or thermal conductivity was compared.", "properties": {"density": {"bar": "met", "least_change_taken_as_resolved": "10%"}, "Young's modulus": {"bar": "missed, with an error in a change of 20%, against a bar of 13% and 44% for predicting no change", "least_change_taken_as_resolved": "22%"}, "refractive index": {"bar": "missed, with an error in a change of 11%, against a bar of 3.5% and 22% for predicting no change", "least_change_taken_as_resolved": "13%"}, "mean bond length": {"bar": "missed, with an error in a change of 2.7% among films, against a bar of 2% and 22% for predicting no change", "least_change_taken_as_resolved": "4%"}, "mean coordination number": {"bar": "missed, with an error in a change of 13% (15% among films), against a bar of 10% and 69% for predicting no change", "least_change_taken_as_resolved": "17%"}}, "failed": {"Tauc gap, between like materials": "an error in a change of 29%, against a bar of 9% and 24% for predicting no change"}}, "atoms_in_the_cell": {"As": 38, "Se": 62}, "density_g_per_cm3": 4.428, "youngs_modulus_gpa": 14.896, "mean_coordination": 2.38, "mean_bond_length_angstrom": 2.422, "formation_energy_ev_per_atom": -0.039, "bulk_modulus_gpa": 12.747, "shear_modulus_gpa": 5.706, "failures": [], "structure_from_the_learned_potential": {"cubic_cell_side_angstrom": 14.251, "positions_angstrom": {"As": [[1.07, 13.55, 1.553], [6.169, 12.79, 5.369], [10.31, 13.199, 0.311], [1.93, 7.378, 9.427], [5.76, 3.865, 10.172], [12.699, 1.704, 0.473], [9.959, 9.636, 10.62], [6.491, 3.334, 3.065], [0.128, 1.331, 7.63], [3.071, 9.271, 12.005], [3.602, 9.964, 1.145], [11.941, 12.879, 8.922], [5.936, 11.698, 13.666], [11.176, 6.939, 3.204], [10.855, 8.483, 13.82], [14.242, 5.29, 7.342], [8.173, 3.476, 0.035], [6.839, 7.455, 9.755], [5.549, 1.458, 13.948], [2.233, 11.767, 4.052], [9.401, 4.038, 5.367], [9.728, 0.135, 11.062], [10.633, 1.1, 7.372], [9.458, 3.861, 10.984], [0.624, 3.118, 10.783], [2.081, 7.222, 2.221], [3.054, 2.475, 7.959], [4.23, 5.485, 4.103], [4.479, 11.716, 6.812], [13.296, 6.619, 0.741], [5.382, 14.15, 2.563], [9.315, 0.092, 5.493], [13.639, 10.147, 12.23], [14.029, 12.108, 6.429], [9.702, 10.49, 6.325], [4.037, 8.341, 6.36], [9.995, 10.587, 2.938], [11.061, 7.044, 6.96]], "Se": [[7.078, 3.417, 5.395], [3.835, 6.703, 8.114], [8.24, 9.991, 4.447], [12.535, 4.655, 9.005], [1.514, 13.715, 6.929], [14.052, 2.175, 2.448], [4.307, 1.004, 11.886], [10.72, 0.941, 1.63], [2.881, 3.476, 5.903], [9.069, 9.75, 12.873], [7.557, 2.406, 11.003], [6.018, 10.661, 11.438], [7.108, 5.287, 8.756], [4.453, 12.957, 8.9], [13.504, 11.086, 8.572], [6.174, 6.951, 12.061], [11.572, 9.105, 5.647], [5.92, 9.554, 0.501], [7.637, 13.682, 7.054], [9.567, 8.41, 1.706], [4.16, 10.442, 3.479], [3.889, 1.42, 1.449], [5.802, 3.839, 13.945], [5.794, 9.79, 7.289], [13.377, 0.437, 9.59], [4.321, 6.582, 1.809], [2.38, 4.248, 9.577], [6.461, 12.441, 9.987], [11.448, 12.645, 11.285], [8.27, 4.693, 2.15], [12.559, 1.436, 5.991], [2.413, 9.734, 9.728], [2.091, 0.698, 12.586], [3.829, 6.945, 11.953], [8.987, 6.376, 5.925], [5.447, 2.267, 8.447], [9.636, 3.251, 7.634], [8.645, 12.193, 1.78], [3.595, 12.055, 14.173], [0.214, 7.652, 7.73], [1.031, 5.35, 1.073], [12.408, 10.27, 0.056], [2.029, 6.399, 4.495], [1.172, 10.296, 5.664], [9.107, 5.251, 12.963], [5.681, 7.034, 5.24], [7.444, 1.198, 2.441], [8.52, 13.85, 13.064], [1.423, 2.898, 13.05], [9.265, 7.395, 10.026], [13.245, 8.014, 2.744], [10.978, 2.103, 11.768], [0.943, 8.399, 12.887], [12.433, 5.528, 5.685], [13.658, 13.818, 14.044], [13.998, 0.032, 3.397], [4.665, 0.354, 4.803], [11.573, 5.161, 1.638], [10.852, 12.41, 5.412], [12.159, 8.632, 11.005], [0.788, 11.207, 2.15], [13.569, 5.117, 11.069]]}}, "structure_relaxed_by_dft": {"cubic_cell_side_angstrom": 14.267, "positions_angstrom": {"As": [[0.992, 13.612, 1.57], [6.159, 12.87, 5.396], [10.374, 13.2, 0.309], [1.965, 7.422, 9.469], [5.765, 3.825, 10.202], [12.705, 1.757, 0.493], [9.98, 9.716, 10.625], [6.483, 3.326, 3.0], [0.182, 1.338, 7.621], [3.072, 9.289, 12.07], [3.651, 9.946, 1.206], [12.053, 12.912, 8.969], [5.905, 11.745, 13.67], [11.186, 6.995, 3.16], [10.885, 8.493, 13.788], [14.255, 5.34, 7.419], [8.201, 3.528, 0.013], [6.805, 7.494, 9.88], [5.627, 1.415, 13.95], [2.161, 11.762, 4.006], [9.391, 3.957, 5.397], [9.758, 0.109, 11.052], [10.646, 1.064, 7.489], [9.404, 3.855, 10.965], [0.663, 3.164, 10.856], [2.058, 7.241, 2.182], [3.009, 2.5, 7.987], [4.162, 5.461, 4.124], [4.505, 11.731, 6.849], [13.29, 6.596, 0.645], [5.393, 14.155, 2.588], [9.334, 0.078, 5.592], [13.651, 10.137, 12.174], [14.038, 12.13, 6.456], [9.588, 10.448, 6.309], [4.065, 8.387, 6.365], [10.035, 10.602, 2.931], [11.058, 6.997, 6.965]], "Se": [[7.038, 3.515, 5.34], [3.81, 6.725, 8.077], [8.203, 9.995, 4.366], [12.532, 4.642, 9.062], [1.543, 13.74, 6.865], [14.012, 2.155, 2.534], [4.404, 0.938, 11.876], [10.733, 0.926, 1.623], [2.778, 3.404, 5.883], [9.056, 9.74, 12.873], [7.555, 2.33, 11.024], [5.991, 10.62, 11.471], [7.129, 5.317, 8.872], [4.59, 12.974, 8.946], [13.584, 11.09, 8.611], [6.211, 6.977, 12.195], [11.534, 9.098, 5.705], [5.976, 9.643, 0.595], [7.587, 13.805, 7.104], [9.607, 8.432, 1.654], [4.15, 10.488, 3.546], [3.92, 1.379, 1.381], [5.817, 3.817, 13.925], [5.865, 9.818, 7.262], [13.499, 0.46, 9.63], [4.325, 6.66, 1.84], [2.418, 4.277, 9.613], [6.579, 12.343, 9.985], [11.521, 12.655, 11.305], [8.232, 4.738, 2.137], [12.538, 1.365, 6.06], [2.486, 9.758, 9.765], [2.173, 0.677, 12.548], [3.861, 6.964, 12.01], [9.028, 6.315, 5.844], [5.429, 2.382, 8.355], [9.575, 3.195, 7.686], [8.693, 12.197, 1.766], [3.571, 12.051, 14.254], [0.171, 7.7, 7.848], [1.025, 5.341, 1.0], [12.403, 10.34, 14.233], [2.002, 6.454, 4.477], [1.098, 10.297, 5.621], [9.129, 5.285, 12.929], [5.662, 6.948, 5.322], [7.47, 1.159, 2.494], [8.58, 13.8, 13.043], [1.559, 2.888, 13.08], [9.241, 7.501, 9.921], [13.279, 8.04, 2.644], [10.977, 2.107, 11.705], [0.912, 8.352, 12.836], [12.528, 5.573, 5.708], [13.636, 13.914, 14.012], [13.887, 14.256, 3.404], [4.622, 0.389, 4.82], [11.584, 5.178, 1.638], [10.806, 12.348, 5.448], [12.128, 8.589, 11.026], [0.796, 11.211, 2.041], [13.572, 5.141, 11.114]]}}, "run_times": ["melt and quench on a learned NEP in LAMMPS, and an anneal on PET-MAD-S 1.6, 6 runs (100 atoms): 657 to 1,009 s each on 4 vCPUs (AMD EPYC, Intel Xeon).", "r²SCAN+rVV10 relaxation in VASP, 6 runs (100 atoms): 292 to 2,862 s each on 16 vCPUs (AMD EPYC, Intel Xeon).", "r²SCAN response to a field in VASP, 3 runs (100 atoms): 1,009 to 1,067 s each on 16 vCPUs (Intel Xeon).", "r²SCAN+rVV10 force constants in VASP, 3 runs (100 atoms): 443 to 638 s each on 16 vCPUs (AMD EPYC, Intel Xeon).", "r²SCAN+rVV10 elastic constants in VASP, 6 runs (100 atoms): 639 to 935 s each on 16 vCPUs (AMD EPYC, Intel Xeon).", "HSE06 levels in VASP, 4 runs (100 atoms): 150 to 204 s each on 16 vCPUs (Intel Xeon).", "r²SCAN optical spectrum in VASP, 4 runs (100 atoms): 371 to 1,327 s each on 16 vCPUs (AMD EPYC, Intel Xeon).", "r²SCAN response to a field in VASP, with no result: 55 s on 16 vCPUs (Intel Xeon)."]}